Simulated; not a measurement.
{"formula": "Ca2Pt2Al3Sn", "space_group": "Cm", "property": "Bader charges", "method": {"name": "r²SCAN, with Bader's analysis of the density", "program": "our DFT code", "known_error": "In our tests on over 100 crystals, our DFT code's and VASP's mean charges of an element differed by 0.01 e in the median, and by about 0.3 e at most, in perchlorates, where our DFT code's match a calculation with all the electrons."}, "notes": ["Sites are numbered by element in the order of the structure's list, and are given only where an element's atoms differ by 0.05 e or more.", "A Bader charge is not an oxidation state: in a salt it's usually smaller, and in an alloy it also counts how the atoms share the space.", "Our own script averages the atoms' charges, and gives any maximum of the density on a bond between two like atoms of a non-metal or metalloid to those atoms.", "Electrons between the atoms, as in an electride, count as an atom's unless the density has a maximum there.", "The values leave out spin–orbit coupling."], "structure": {"cell": {"a": 10.622, "b": 4.247, "c": 7.251, "beta": 90.31}, "sites": [["Ca", "2a", 0, 0, 0], ["Ca", "2a", 0.1242, 0, 0.4796], ["Pt", "2a", 0.2715, 0, 0.9847], ["Pt", "2a", 0.8404, 0, 0.4724], ["Al", "2a", 0.3941, 0, 0.2875], ["Al", "2a", 0.7199, 0, 0.1731], ["Al", "2a", 0.7239, 0, 0.7876], ["Sn", "2a", 0.425, 0, 0.6852]], "relaxed_in": "r²SCAN", "starting_structure": "a calculated one from the Open Quantum Materials Database"}, "values": {"mean_charges_e": {"Ca": 1.38, "Pt": -3.22, "Al": 1.29, "Sn": -0.21}, "charges_of_unlike_sites_e": {"Pt1": -3.39, "Pt2": -3.04, "Al1": 1.24, "Al2": 1.29, "Al3": 1.35}, "mean_basin_volumes_Å3": {"Ca": 13.9, "Pt": 35.1, "Al": 12.9, "Sn": 26.8}}, "ground_state": {"method": "r²SCAN", "program": "our DFT code", "energy_above_hull_meV_per_atom": 60, "magnetic_order": "none"}, "run_times": {"this_property": ["Our DFT code, r²SCAN single point with Bader charges (8 atoms, 540 k-points): 15 s on 16 vCPUs (AMD EPYC)."]}}